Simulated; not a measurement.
{"formula": "Na2LiGaAs2", "space_group": "Cmce", "property": "effective masses", "method": {"name": "r²SCAN without spin–orbit coupling or phonons, as the bare bands' conductivity masses, averaged over each edge's carriers at 300 K", "program": "The DFT code and BoltzTraP2 26.3.1", "known_error": "In our tests against HSE06 with spin–orbit coupling, r²SCAN's mean masses were 8% off for the electrons of 12 semiconductors and 13% off for the holes of nine, which were mostly too light."}, "notes": ["A carrier's mass is the harmonic mean over directions.", "The distance to the next band is the least at one k-point, among the states within 0.1 eV of the edge.", "The remaining notes are on the crystal's structure and ground state.", "The gap in r²SCAN is typically 20 to 30% too narrow, by our tests."], "values": {"electron_mass_mₑ": 0.18, "electron_masses_by_direction_mₑ": {"along b": 0.17, "along c": 0.18, "along a": 0.18}, "electron_density_of_states_mass_mₑ": 0.17, "effective_density_of_conduction_states_at_300_K_per_cm3": 1.7e+18, "conduction_bottom_at": "Γ", "distance_to_the_next_conduction_band_eV": 0.28, "hole_mass_mₑ": 0.59, "hole_masses_by_direction_mₑ": {"along c": 0.42, "along a": 0.44, "along b": 2.3}, "hole_density_of_states_mass_mₑ": 1.0, "effective_density_of_valence_states_at_300_K_per_cm3": 2.6e+19, "valence_top_at": "Γ", "distance_to_the_next_valence_band_eV": 0.05}, "structure": {"cell": {"a": 12.007, "b": 13.967, "c": 5.879}, "sites": [["Na", "8e", 0.25, 0.1774, 0.25], ["Na", "8f", 0, 0.1758, 0.7204], ["Li", "8d", 0.3805, 0, 0], ["Ga", "8d", 0.1317, 0, 0], ["As", "8e", 0.25, 0.3931, 0.25], ["As", "8f", 0, 0.1065, 0.2176]], "relaxed_in": "r²SCAN", "starting_structure": "a measured one from the Crystallography Open Database"}, "ground_state": {"method": "r²SCAN", "program": "dft", "energy_above_hull_meV_per_atom": 0, "magnetic_order": "none"}, "run_times": {"this_property": ["r²SCAN single point with band energies, 6 runs (24 atoms, 24 k-points): from 12 s (bands at 27 k-points) to 47 s (bands at 320 k-points) on 16 vCPUs (AMD EPYC), summing to 3.1 min.", "BoltzTraP2, band interpolation and Boltzmann transport (24 atoms, 7 bands, 686 irreducible k-points): 9 s on 4 vCPUs (Intel Xeon).", "Together these used 51 vCPU-minutes."]}}